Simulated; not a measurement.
{"formula": "IrCu8", "space_group": "I4/mmm", "property": "relaxed structure and formation energy", "method": {"name": "r²SCAN", "program": "dft", "known_error": "On alloys and other crystals with few anions or none in our tests, it missed measured formation enthalpies by 0.05 eV per atom and volumes by 1.5% on average. Its competing phases and elements may have used any of our builds. Put on one zero, their energies agreed within 0.13 meV per atom in nine of ten, but about one magnetic run in fifty ended in another state."}, "notes": ["A learned potential took the relaxation's first steps, and DFT finished it. No distortion of lower symmetry was looked for, except any that an order of spins or orbitals brings, so the crystal may be unstable against one.", "The values with spin–orbit coupling rest on a further run, with no atom moved. All the others leave it out.", "The hull is built from a list of measured and predicted phases of these elements, in the same method. Most of those were relaxed by a learned potential and then loosely by DFT, which in a few left the potential's cell as it was.", "In our tests the cohesive energies of 22 transition metals missed by 0.4 eV per atom on average, and a compound carries its elements' errors in proportion.", "The states at the Fermi level are averaged over about 0.1 eV.", "A label such as Cu1 counts that element's sites, in the structure's order.", "The formation energy is relative to fcc Ir and fcc Cu.", "Our list of phases has no other structure of this formula, so none was compared."], "structure": {"cell": {"a": 7.621, "c": 3.664}, "sites": [["Ir", "2a", 0, 0, 0], ["Cu", "8h", 0.3308, 0.3308, 0], ["Cu", "8i", 0.3364, 0, 0]], "relaxed_in": "r²SCAN", "before_relaxation": {"source": "a calculated one from the Alexandria database", "space_group": "I4/mmm", "cell": {"a": 7.723, "c": 3.706}, "sites": [["Ir", "2a", 0, 0, 0], ["Cu", "8h", 0.3312, 0.3312, 0], ["Cu", "8i", 0.336, 0, 0]]}}, "values": {"formation_energy_eV_per_atom": 0.043, "energy_above_hull_meV_per_atom": 43, "cohesive_energy_eV_per_atom": 4.21, "band_gap_eV": 0.0, "states_at_fermi_level_per_eV_per_atom": 0.41, "unenhanced_sommerfeld_coefficient_mJ_per_K2_per_mol_of_atoms": 0.97, "density_g_per_cm3": 10.93, "volume_Å3_per_atom": 11.82, "magnetic_order": "none", "formation_energy_with_spin_orbit_eV_per_atom": 0.043, "band_gap_with_spin_orbit_eV": 0.0, "states_at_fermi_level_with_spin_orbit_per_eV_per_atom": 0.44, "dimensions_of_bonding": 3, "is_polar": false, "nearest_neighbours_Å": {"Cu–Cu": 2.49, "Ir–Cu": 2.56}, "neighbours": {"Ir": "12 Cu (4 at 2.56 and 8 at 2.58 Å) [cuboctahedron]", "Cu1": "10 Cu (2 at 2.52, 2 at 2.53 and 6 at 2.58 Å) and 2 Ir at 2.58 Å [cuboctahedron]", "Cu2": "11 Cu at 2.49 to 2.58 Å and 1 Ir at 2.56 Å [cuboctahedron]"}, "shortest_distances_of_other_pairs_Å": {"Ir–Ir": 3.66}, "lowest_mixture_of_other_formulas": [{"formula": "Cu", "share_of_atoms": 0.889}, {"formula": "Ir", "share_of_atoms": 0.111}], "energy_above_that_mixture_meV_per_atom": 43}, "notes_on_the_results": {"notes": ["The relaxed crystal is itself among the listed phases, one from Alexandria.", "No lower state came from starting with parallel or opposed spins."]}, "run_times": {"relaxation_and_ground_state": ["The learned potential PET-MAD, first guess at the structure, which DFT may not use (9 atoms): 14 s on 4 vCPUs (AMD EPYC).", "r²SCAN single point, 8 runs: from 10 s (9 atoms, 81 k-points, spin-polarised) to 54 s (18 atoms, 160 k-points, spin-polarised, light settings) on 4 vCPUs (Intel Xeon), summing to 2.9 min.", "r²SCAN single point, 2 runs (18 atoms, spin-polarised, light settings): 19 s (160 k-points) and 41 s (180 k-points) on 16 vCPUs (Intel Xeon).", "r²SCAN relaxation (9 atoms, 360 k-points, 7 steps): 22 s on 4 vCPUs (Intel Xeon).", "r²SCAN single point with band energies (9 atoms, 375 k-points, bands at 229 k-points): 12 s on 16 vCPUs (Intel Xeon).", "r²SCAN single point with density of states (9 atoms, 192 k-points, 1,536-point k-mesh for the density of states): 31 s on 4 vCPUs (Intel Xeon).", "r²SCAN+SOC single point with density of states (9 atoms, 192 k-points, 1,536-point k-mesh for the density of states): 42 s on 16 vCPUs (Intel Xeon).", "Together these used 46 vCPU-minutes."]}}